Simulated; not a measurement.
{"formula": "MgMnGe2O6", "space_group": "C2/c", "property": "band gap and magnetic moments under pressure", "method": {"name": "r²SCAN+U (U = 1.7 eV on Mn), from cells of slightly less and more volume with the shape and atoms relaxed, at 0 K", "program": "dft", "known_error": "In our tests of r²SCAN on nine mostly stiff crystals without moments, the gap's dE/d ln V was on average 1.0 eV from the measured one and its dE/dP 7 meV per GPa, though a soft crystal's error per GPa can be many times that, and those tests say nothing of a magnet's slopes."}, "notes": ["The remaining notes are on the crystal's structure and ground state.", "In our tests on oxides of divalent Mn or Ni, the gap in r²SCAN with a U was mostly too narrow, by up to 1.8 eV.", "r²SCAN+U can choose the wrong magnetic order, or give one to a crystal that really has none."], "caution": "Some of these results are doubtful; see the notes after them.", "values": {"gap_slope_with_pressure_meV_per_GPa": -27.2, "gap_slope_with_log_volume_eV": 3.19, "least_direct_gap_slope_with_log_volume_eV": null, "log_moment_slope_with_log_volume": 0.08, "hydrostatic_bulk_modulus_GPa": 117}, "structure": {"cell": {"a": 9.729, "b": 9.165, "c": 5.192, "beta": 100.08}, "sites": [["Mg", "4e", 0, 0.2272, 0.25], ["Mn", "4e", 0, 0.593, 0.25], ["Ge", "8f", 0.1977, 0.0935, 0.786], ["O", "8f", 0.1147, 0.2358, 0.6115], ["O", "8f", 0.1206, 0.4024, 0.1429], ["O", "8f", 0.1407, 0.0688, 0.0974]], "relaxed_in": "r²SCAN+U (U = 1.7 eV on Mn)", "starting_structure": "a calculated one from the Materials Project"}, "ground_state": {"method": "r²SCAN+U", "program": "dft", "energy_above_hull_meV_per_atom": 16, "band_gap_eV": 1.8, "magnetic_order": "antiferromagnetic"}, "notes_on_the_results": {"notes": ["With 2% less and more volume (steps of 0.02 in ln V), and the shape and atoms relaxed, in the same magnetic order, the pressure changes by +2.51 and −2.18 GPa, which is a bulk modulus of 117 GPa. Each 1% of volume changes a by 0.37%, b by 0.42% and c by 0.28%, and the angles too.", "The r²SCAN+U gap changes by −61 meV when squeezed and by +66 meV when stretched, so dE/d ln V is 3.19 eV and dE/dP is −27.2 meV per GPa.", "The least direct gap changes by −60 meV when squeezed and by +21 meV when stretched. Those make no single slope. The squeezed side alone gives a dE/d ln V of 3.01 eV and the stretched side 1.06, and neither counts as a result.", "The integral of the spin density's size, which is 0.49 μB per atom, changes by −0.16% when squeezed and by +0.15% when stretched, so d ln m/d ln V is 0.08.", "The remaining notes are on the crystal's structure and ground state.", "The crystal lies 16 meV per atom above another structure of this formula, one built by analogy with a form of CaMgGe₂O₆, in space group C2/c too but with its atoms arranged differently."]}, "run_times": {"this_property": ["r²SCAN+U relaxation in a fixed cell, 7 runs (20 atoms, 196 k-points, spin-polarised): from 59 s (2 steps) to 1.8 min (5 steps) on 16 vCPUs (AMD EPYC), summing to 10 min.", "r²SCAN+U single point with band energies, 3 runs (20 atoms, 196 k-points, bands at 59 k-points, spin-polarised): 38 to 46 s each on 16 vCPUs (AMD EPYC), summing to 2.0 min.", "Together these used 3.3 vCPU-hours."]}}